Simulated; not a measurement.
{"formula": "K2Sb4S7", "space_group": "C2/c", "property": "lattice thermal conductivity", "of": {"temperature_K": 600}, "method": {"name": "the phonons' Boltzmann equation with three-phonon, four-phonon and isotope scattering, and wave-like tunnelling between branches, on forces from r²SCAN+rVV10", "program": "The DFT code, phono3py 4.13 and FourPhonon 1.3, with our own scripts for the force constants", "known_error": "In our tests near 300 K, some in PBEsol, crystals that were too anharmonic for this method or had imaginary modes came out at 0.3 to 4 times the measured value."}, "notes": ["An element's sites are numbered in the order in which the structure lists them.", "Wavevectors q are in the reciprocal axes of the conventional cell.", "The values leave out spin–orbit coupling.", "The remaining notes are on the crystal's structure and ground state.", "The gap in r²SCAN+rVV10 is typically 20 to 30% too narrow, by our tests."], "caution": "Some of these results are doubtful; see the notes after them.", "values": {"conductivity_W_per_m_K": null}, "structure": {"cell": {"a": 10.017, "b": 7.963, "c": 17.625, "beta": 95.48}, "sites": [["K", "8f", 0.1642, 0.1144, 0.205], ["Sb", "8f", 0.0059, 0.3745, 0.6191], ["Sb", "8f", 0.1725, 0.0272, 0.4678], ["S", "4e", 0, 0.4918, 0.25], ["S", "8f", 0.0265, 0.2033, 0.0391], ["S", "8f", 0.1163, 0.1246, 0.8438], ["S", "8f", 0.2275, 0.247, 0.6293]], "relaxed_in": "r²SCAN+rVV10", "starting_structure": "a measured one from the Crystallography Open Database"}, "ground_state": {"method": "r²SCAN+rVV10", "program": "dft", "energy_above_hull_meV_per_atom": 0, "magnetic_order": "none"}, "notes_on_the_results": {"notes": ["The conductivity isn't settled, since at 600 K the calculated widths of its phonons are on average 11.2% of their frequencies, and we trust this perturbation theory only up to 8%. The fitted force constants give no imaginary phonon.", "The solution itself came to 0.47 W/(m K), as a mean over directions. That and the figures below may be far off, and count as no values. In our tests, crystals that were too anharmonic mostly came out at 0.4 to 0.9 times their measured conductivities, but CuI at 4 times. The force constants were fitted to the forces in 70 randomly displaced supercells, with Born charges found by perturbation theory with r²SCAN.", "By direction, the solution came to 0.48 W/(m K) along a, 0.39 along b and 0.55 along c, and its principal values are 0.38, 0.39 and 0.63. The lowest lies 34° from the normal to b and c.", "The heat capacity is 1.51 MJ/(m³ K). In displacements as large as classical thermal motion's, the cubic forces are 28% of the harmonic ones. The strongest bonds set that figure, which says little of a loosely held atom. Over all the modes, most of which carry little heat, the phonons' widths are on average 11.2% of their frequencies. Four-phonon collisions make 23% of the scattering of those that carry the heat.", "Half of the heat is carried by phonons below 26 cm⁻¹, and nine tenths below 117, in a spectrum that reaches 351. Half is carried by free paths of over 5.5 nm, in modes that hold 0.57% of the heat capacity. Half is carried by phonons that are faster than 1.4 km/s, and half by those that live longer than 3.6 ps. These medians follow whichever modes still carry the heat, so more scattering can raise them.", "By frequency, in steps of 20 cm⁻¹ from zero, the shares of the heat are 41, 32, 8, 4, 2, 2, 2, 2, 1 and 1%, with 4% above 200. By branch, counted from the lowest at each wavevector, the first 6 carry 18, 24, 18, 6, 9 and 2%, and the other 72 together 23%.", "These are the 8 modes with the largest shares of the heat on this mesh of 210 wavevectors, each with its number of equivalent wavevectors, its frequency, speed and lifetime, and their joint share: branch 3 at q = (1/5, 0, 0), ×2, 19 cm⁻¹, 3.0 km/s, 9.8 ps, 5.3%; branch 2 at q = (1/5, 1/7, 0), ×4, 18 cm⁻¹, 1.9 km/s, 10 ps, 3.7%; branch 2 at q = (1/5, 0, 0), ×2, 13 cm⁻¹, 2.2 km/s, 12 ps, 3.5%; branch 1 at q = (0, 0, 1/3), ×2, 11 cm⁻¹, 1.7 km/s, 16 ps, 2.9%; branch 3 at q = (0, 0, 1/3), ×2, 19 cm⁻¹, 2.1 km/s, 10 ps, 2.7%; branch 2 at q = (0, 1/7, 1/3), ×4, 16 cm⁻¹, 1.9 km/s, 7.4 ps, 2.7%; branch 2 at q = (0, 1/7, 0), ×2, 10 cm⁻¹, 1.6 km/s, 19 ps, 2.5%; branch 3 at q = (0, 1/7, 0), ×2, 18 cm⁻¹, 2.8 km/s, 6.0 ps, 2.4%. The modes nearest Γ also stand for the longer waves that the mesh misses, so their shares, and those of the lowest frequencies, depend on the mesh. The four-phonon rates are sampled at random, so the lifetime and share of a mode that is scattered mostly that way can be far off.", "It would be 13% higher without four-phonon scattering, the same with one isotope of each element, and the same by relaxation times. Tunnelling between modes gives 60% of it, or 0.28 W/(m K), which is left out of the shares of the heat above. Our own correction for the longest sound waves, which phono3py's mesh samples poorly, gives 7% of the conductivity. In grains of 100 nm, whose walls scatter every phonon, it is 0.45 W/(m K), or 96% as much. That includes 0.28 W/(m K) of tunnelling, which was calculated again with the walls' scattering added to the modes' widths. Of the heat in those grains, tunnelling aside, half is carried below 28 cm⁻¹ and nine tenths below 127, and the lowest three branches carry 56%. With tunnelling, the conductivity within such a grain is 0.46 W/(m K) along a, 0.38 along b and 0.53 along c. Tunnelling isn't calculated again for the mean values without four-phonon scattering and with one isotope of each element, but is held at 0.28 W/(m K).", "By the fitted force constants, the lowest optical mode at Γ is 31 cm⁻¹, moving the atoms mostly along b, with 79% of its kinetic energy on Sb (49% on Sb2 and 30% on Sb1) and 18% on S; and the lowest mode of the waves that double the cell, at q = (0, 0, 1/2), is 15 cm⁻¹, with 63% of its kinetic energy on Sb (34% on Sb1 and 29% on Sb2) and 27% on S. Under 40 cm⁻¹ the fit can be off by tens of cm⁻¹, and can hide a weak instability. A mode can be low because its atoms are heavy, so these shares needn't show which atom is held most loosely.", "At 600 K its phonons are strongly damped. Heat then also shifts their frequencies, which is left out, and can change the value by a third or more.", "A separate calculation of its harmonic spectrum, by frozen waves, found no imaginary mode at its own wavevectors.", "The remaining notes are on the crystal's structure and ground state.", "An estimate puts this formula's other structure higher. It rests on a stored DFT result in the DFT code's r²SCAN, shifted by a fit to the scale of the DFT code's r²SCAN+rVV10. Only the shift depends on a structure that a learned potential relaxed."]}, "run_times": {"this_property": ["Drawing of randomly displaced supercells: 3 s on 4 vCPUs (AMD EPYC).", "r²SCAN+rVV10 single point, 70 runs: from 34 s (78 atoms, 3 k-points) to 4.5 min (130 atoms, 3 k-points) on 4 vCPUs, summing to 1.7 h.", "r²SCAN+rVV10 single point, 2 runs: 4 s (78 atoms, 12 k-points) and 5 s (130 atoms, 8 k-points) on one H100 GPU.", "r²SCAN+rVV10 single point, 2 runs: 29 s (78 atoms, 12 k-points) and 54 s (130 atoms, 8 k-points) on 16 vCPUs (AMD EPYC).", "r²SCAN DFPT permittivity and Born charges with their ground state (26 atoms, 24 k-points, further k-points of its own for the field's response): 92 s on 4 vCPUs (AMD EPYC 9R45).", "phono3py and FourPhonon, phonon Boltzmann transport with three-phonon scattering and randomly sampled four-phonon processes, after a fit of force constants to given forces (26 atoms, 210 three-phonon q-points): 6.5 min on 16 vCPUs (AMD EPYC).", "Together these used 9.1 vCPU-hours and 9 s of an H100."]}}